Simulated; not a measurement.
{"formula": "GdC2", "space_group": "I4/mmm", "property": "magnetic ground state among collinear orders", "method": {"name": "r²SCAN", "program": "dft", "known_error": "On compounds whose moments are Gd's in our tests, it told rightly whether a magnet has a net moment or is an antiferromagnet in 74 of 88, and gave a net moment to 14 of the 68 antiferromagnets. Its competing phases and elements may have used one too. Put on one zero, their energies agreed within 0.13 meV per atom in nine of ten, but about one magnetic run in fifty ended in another state."}, "notes": ["The moments are spins alone, and a site's is that within a sphere whose radius is about 0.4 of its atom's shortest bond.", "A real form can lie above another if it is made at high pressure or temperature. DFT can also misrank two forms, as r²SCAN puts rutile above anatase, and hcp Co above bcc.", "r²SCAN can choose the wrong magnetic order in a metal."], "caution": "Some of these results are doubtful; see the notes after them.", "structure": {"cell": {"a": 3.723, "c": 6.266}, "sites": [["Gd", "2a", 0, 0, 0], ["C", "4e", 0, 0, 0.397]], "relaxed_in": "r²SCAN", "starting_structure": "a calculated one from the Materials Project"}, "values": {"magnetic_order": "antiferromagnetic", "kind_of_order_is_decided_in_this_method": true, "net_moment_μB_per_formula_unit": 0.0, "site_moments_μB": {"Gd": [6.93, -6.93]}, "list_of_orders": [{"order": "the ground state's order (spins opposed in none of the Gd–Gd pairs at 3.73 Å, all at 4.09 Å and none at 6.26 Å)", "energy_meV_per_magnetic_atom": -18.6}, {"order": "spins opposed in half of the Gd–Gd pairs at 3.73 Å, half at 4.09 Å and all at 6.26 Å", "energy_meV_per_magnetic_atom": -16.1}, {"order": "spins opposed in half of the Gd–Gd pairs at 3.73 Å, half at 4.09 Å and none at 6.26 Å", "energy_meV_per_magnetic_atom": -9.0}, {"order": "spins opposed in none of the Gd–Gd pairs at 3.73 Å, half at 4.09 Å and all at 6.26 Å", "energy_meV_per_magnetic_atom": -5.6}, {"order": "spins opposed in all of the Gd–Gd pairs at 3.73 Å, half at 4.09 Å and none at 6.26 Å", "energy_meV_per_magnetic_atom": -0.5}, {"order": "parallel spins", "energy_meV_per_magnetic_atom": 0}]}, "ground_state": {"method": "r²SCAN", "program": "dft", "energy_above_hull_meV_per_atom": 31}, "notes_on_the_results": {"notes": ["By their coarse meshes of k-points, the list's energies can be several meV off.", "The crystal lies 31 meV per atom above another structure of this formula, one from our own calculations in space group Immm.", "Spins are parallel out to 3.72 Å, and opposed in all of the Gd–Gd pairs at 4.09 Å and in none at 5.27 Å. The spins form alternating (001) layers, 3.1 Å apart.", "This is the lowest state found from seven collinear starts. The list's distances and energies, per Gd, are from rougher runs with fewer k-points, on the structure relaxed from parallel spins. With the two compared states relaxed and with the full k-points, this state lies 20 meV per Gd below parallel spins. The list leaves out further states, from −0.1 up."]}}